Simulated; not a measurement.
{"formula": "CaNiPt", "space_group": "Imma", "property": "surface energy and work function", "of": {"face": "(1 1 0)", "terminations": ["NiPt, with Ca at 0.93 Å beneath it as cut", "Ca, with NiPt at 0.93 Å beneath it as cut"]}, "method": {"name": "r²SCAN on a slab", "program": "dft", "known_error": "In our r²SCAN tests, work functions were 0.2 eV too low on average and up to 0.7 (37 faces of 16 crystals), and five elements' mean surface energies within 21% of measurement; compounds' are untested."}, "notes": ["The slab has no spin, so any moment that Ni would take up at the face is left out.", "The surface stress is rough: in our test on one face of a metal, it went from 0.8 to 1.9 N/m with the mesh and the thickness.", "The cut breaks 18.4 Ca–Ni (2.99 to 3.14 Å), 18.4 Ca–Pt (3.02 to 3.07 Å), 7.4 Ca–Ca (3.16 to 3.24 Å), 7.4 Ni–Pt (2.60 Å), 3.7 Ni–Ni (2.54 Å) and 3.7 Pt–Pt (2.72 Å) bonds per nm², for the two new faces together.", "The slab's two sides differ, so its energy and stress are their means, and any pair of numbers is in the order of the terminations.", "The slab is bare and stoichiometric. A learned potential (PET-OMat) chose its cut and starting positions, from which r²SCAN relaxed it, with its middle held. A reconstruction may have been missed, and no other thickness was tried.", "The values leave out spin–orbit coupling."], "values": {"mean_surface_energy_J_per_m2": 1.46, "work_function_eV": [4.19, 2.61], "mean_tensile_surface_stress_averaged_over_directions_N_per_m": 1.9, "outer_atoms_move_out_from_slab_middle_A": [{"Ni": -0.27, "Pt": -0.2}, {"Ca": 0.08}]}, "structure": {"cell": {"a": 5.086, "b": 5.436, "c": 7.281}, "sites": [["Ca", "4e", 0, 0.25, 0.6217], ["Ni", "4c", 0.25, 0.25, 0.25], ["Pt", "4a", 0, 0, 0]], "relaxed_in": "r²SCAN", "starting_structure": "a calculated one from the Open Quantum Materials Database", "slab": {"atoms": 24, "thickness_A": 14.9, "surface_cell": {"a": 5.21, "b": 5.21, "gamma": 88.7}}}, "ground_state": {"method": "r²SCAN", "program": "dft", "energy_above_hull_meV_per_atom": 0, "magnetic_order": "none"}, "notes_on_the_results": {"notes": ["Another cut of this face gives 1.4 J/m².", "Another cut of this face gives 1.39 J/m²."]}, "run_times": {"this_property": ["The learned potential PET-OMat, first guess at the structure, which DFT may not use (6 atoms): 15 s on 4 vCPUs (Intel Xeon).", "The learned potential PET-OMat, screening and relaxations of candidate slabs, 3 runs (at most 112 atoms): from 47 s (1 face) to 2.3 min (12 faces) on 16 vCPUs (AMD EPYC), summing to 3.9 min.", "r²SCAN relaxation in a fixed cell, 7 runs (cell with vacuum, 4 steps): from 37 s (24 atoms, 49 k-points) to 2.9 min (48 atoms, 28 k-points) on 16 vCPUs, summing to 13 min.", "r²SCAN single point, 12 runs: from 28 s (12 atoms, 1,188 k-points) to 3.4 min (48 atoms, 66 k-points, cell with vacuum) on 16 vCPUs, summing to 15 min.", "r²SCAN single point, 2 runs (6 atoms): 61 s (1,936 k-points) and 97 s (1,815 k-points) on 4 vCPUs (Intel Xeon).", "Together these used 8.8 vCPU-hours.", "These runs were for 7 cuts of its faces together."]}}